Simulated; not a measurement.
{"material": "amorphous Ge₁₉S₈₁", "family": "chalcogenide glasses", "design": {"Ge": 19, "As": 0, "Sb": 0, "Si": 0, "Ga": 0, "chalcogens": {"S": 100}}, "nominal_atomic_percent": {"Ge": 19, "S": 81.0}, "method": "A learned potential (a NEP fitted to r²SCAN-D3) cooled 16 melts of about 400 atoms from 1400 K at 0.5 K/ps in LAMMPS. The melts were cooled under 0.1 GPa, which was then released. The densities and neighbours are the potential's, at 300 K, over the 16 that stayed amorphous. The mean coordination counts an atom's neighbours, which lie within 1.18 times the sum of the covalent radii. The neighbours are counted in the same way. The rest are means over small cells, which the potential quenched faster. r²SCAN-D3 in the DFT code relaxed the atoms without spin, in a cell whose volume the potential had set, and HSE06 was run on the result. A gap lies between a cell's highest filled and lowest empty levels at Γ. The gap without tail states leaves about four orbitals per hundred atoms out of each band. The formation energy is from the elements' crystals, with no correction. The quench is many orders of magnitude faster than any real melt's, and the glass has no hydrogen or pores, so a deposited film may be denser or lighter. This composition may crystallise or unmix when it is really melted. In tests r²SCAN-D3 lowered the potential's resting cells by 20 to 75 meV/atom, so the potential's structures are approximate.", "check_against_measurements": {"summary": "This method's density was compared with 44 bulk chalcogenide glasses. It was 5% low on average and 12% low at worst, and a change between any two was off by 4.4% (root mean square). Between like glasses of one series it did no better than keeping the volume of an atom constant. The error follows the composition, for a reason that is unchecked. Ge–As–Se glasses with at most 25% Ge and at least 60% Se were 6 to 10% too light and GeS₂ 12%, while selenides with 33 to 40% Ge were within 2%, glasses with Ga within about 3%, and tellurides 0 to 5% too light. The number density is the same quantity over the known mean mass, so it has the same errors. No deposited film was compared, and nor was any gap, formation energy or coordination number.", "properties": {"density": {"bar": "met", "least_change_taken_as_resolved": "13%"}, "number density": {"bar": "met", "least_change_taken_as_resolved": "13%"}}}, "density_g_per_cm3": {"mean": 2.249, "standard_error": 0.008}, "atoms_per_nm3": {"mean": 34.052, "standard_error": 0.115}, "mean_coordination": {"mean": 2.386, "standard_error": 0.001}, "formation_energy_ev_per_atom": {"mean": -0.129, "standard_error": 0.004}, "r2scan_gap_ev": {"mean": 2.062, "standard_error": 0.037}, "r2scan_gap_without_tail_states_ev": {"mean": 2.531, "standard_error": 0.028}, "hse06_gap_ev": {"mean": 2.811, "standard_error": 0.044}, "hse06_gap_without_tail_states_ev": {"mean": 3.298, "standard_error": 0.032}, "each_glass_density_g_per_cm3": [2.25, 2.297, 2.244, 2.259, 2.236, 2.259, 2.236, 2.241, 2.214, 2.233, 2.213, 2.211, 2.213, 2.288, 2.299, 2.285], "neighbours": {"Ge": {"Ge": {"number": 0.033, "distance_angstrom": 2.796}, "S": {"number": 4.0, "distance_angstrom": 2.247}}, "S": {"Ge": {"number": 0.938, "distance_angstrom": 2.247}, "S": {"number": 1.061, "distance_angstrom": 2.062}}}, "small_cells": {"asked": 6, "relaxed": 6, "with_hse06": 6, "whose_relaxation_ended_early": 0, "with_crystalline_order": 0}, "run_times": ["a learned potential's quench at 0.5 K/ps in LAMMPS, 4 melts to a run, 4 runs (400 atoms): 5,924 to 6,068 s each on 4 vCPUs (AMD EPYC).", "a learned potential's quench of 6 small cells in LAMMPS (79 atoms): 256 s on 4 vCPUs (AMD EPYC).", "r²SCAN-D3 relaxation, 6 runs (79 atoms): 80 to 220 s each on 16 vCPUs (AMD EPYC, Intel Xeon).", "r²SCAN-D3 single point, 6 runs (79 atoms): 7 to 14 s each on 16 vCPUs (AMD EPYC, Intel Xeon).", "HSE06 single point, 6 runs (79 atoms): 17 to 68 s each on 16 vCPUs (AMD EPYC, Intel Xeon)."]}